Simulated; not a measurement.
{"formula": "YScBrCl2", "space_group": "C2/m", "property": "effective masses", "method": {"name": "r²SCAN+rVV10 without spin–orbit coupling or phonons, as the bare bands' conductivity masses, averaged over each edge's carriers at 300 K", "program": "The DFT code and BoltzTraP2 26.3.1", "known_error": "We have no test on bands as narrow as its holes', whose masses depend strongly on the functional, and whose real carriers often hop as small polarons, while in our tests the electrons' masses of 12 semiconductors were 8% off HSE06's."}, "notes": ["A carrier's mass is the harmonic mean over directions.", "The distance to the next band is the least at one k-point, among the states within 0.1 eV of the edge.", "Values are capped at 50 mₑ. A heavier mass is only rough, and the interpolation's noise can make it far too light.", "Coordinates of k are in the reciprocal axes of the conventional cell."], "caution": "Some of these results are doubtful; see the notes after them.", "structure": {"cell": {"a": 16.312, "b": 3.669, "c": 10.767, "beta": 123.52}, "sites": [["Y", "4i", 0.1371, 0, 0.2861], ["Sc", "4i", 0.4237, 0, 0.0376], ["Br", "4i", 0.2271, 0, 0.1263], ["Cl", "4i", 0.0433, 0, 0.7655], ["Cl", "4i", 0.3396, 0, 0.502]], "relaxed_in": "r²SCAN+rVV10", "starting_structure": "a calculated one from the Open Quantum Materials Database"}, "values": {"electron_mass_mₑ": 2.0, "electron_masses_by_direction_mₑ": {"along b": 1.2, "at 5° from c": 2.3, "at 5° from the normal to the bc plane": 5.1}, "electron_mass_within_layers_mₑ": 1.7, "electron_density_of_states_mass_mₑ": 3.2, "effective_density_of_conduction_states_at_300_K_per_cm3": 1.4e+20, "conduction_bottom_at": "near k = (0, 0.43, 0)", "distance_to_the_next_conduction_band_eV": 0.09, "hole_mass_mₑ": 14, "hole_masses_by_direction_mₑ": {"along b": 6.4, "at 13° from a": 24, "at 13° from the normal to the ab plane": "over 50"}, "hole_mass_within_layers_mₑ": 11, "hole_density_of_states_mass_mₑ": 14, "effective_density_of_valence_states_at_300_K_per_cm3": 1.4e+21, "valence_top_at": "near k = (0, 0.23, 0)", "distance_to_the_next_valence_band_eV": 0.2}, "ground_state": {"method": "r²SCAN+rVV10", "program": "dft", "energy_above_hull_meV_per_atom": 20, "magnetic_order": "none"}, "notes_on_the_results": {"notes": ["Holes, whose edge lies at a point near k = (0, 0.23, 0): 6.38 mₑ along b, 23.6 at 13° from a and 59 at 13° from the normal to the ab plane, with a harmonic mean of 13.9. Within the layers the mass runs from 6.38 mₑ along b to 45.3 at 14° from the normal to the ab plane, with a harmonic mean of 11.2. Their density-of-states mass, with all bands and valleys, is 14.3 mₑ. At the edge's own wavevector, the next band lies 0.45 eV lower. Among the states within 0.1 eV of the edge, that vertical distance falls to about 0.20 eV.", "HSE06 puts the valence top at Γ, so the holes' masses may differ from these.", "The remaining notes are on the crystal's structure and ground state.", "At its size, the gap in r²SCAN+rVV10 is typically 20 to 40% too narrow, by our tests, and can be under half the real one."]}, "run_times": {"this_property": ["r²SCAN+rVV10 single point with band energies, 5 runs (10 atoms, 96 k-points): from 4 s (bands at 64 k-points) to 27 s (bands at 320 k-points) on 16 vCPUs, summing to 67 s.", "r²SCAN+rVV10 single point with band energies (10 atoms, 96 k-points, bands at 2 k-points): 13 s on 4 vCPUs (Intel Xeon).", "BoltzTraP2, band interpolation and Boltzmann transport (10 atoms, 5 bands, 549 irreducible k-points): 10 s on 4 vCPUs (Intel Xeon).", "Together these used 19 vCPU-minutes."]}}